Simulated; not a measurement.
{"formula": "Nb3Ni3Rh2", "space_group": "Pmmm", "property": "orbital make-up of the electronic states", "method": {"name": "r²SCAN, with Löwdin's projections of the states", "program": "our DFT code", "known_error": "In our tests on 61 crystals, our DFT code and VASP agreed within 0.05 eV on a centre and 1 point on a share nine times in ten, but another choice of orbitals often changes a share by 10 to 60% of itself, and typically moves a centre by 0.1 eV, or by 0.3 for an early metal's d and 0.7 for a metal's p."}, "notes": ["Our DFT code projects the states on free atoms' orbitals, made orthogonal by Löwdin's method, and our own script averages over energy, so counts and shares are approximate.", "A shell's centre is the mean energy of the middle 80% of its filled states, over all its element's atoms, and its marks are the means around their 10% and 90% points. Its count includes its share of the bonds, so a formally empty shell has one too.", "Energies are from the Fermi level, and states are counted down to −12 eV, or −17 for Nb 4d. A shell may have gaps between its marks, so its centre is a mean and needn't be a level. Weight in a distant band can pull a mark far out, and the centre too.", "Densities of states are of both spins, and are converged to about 5%, except beside narrow peaks and in dips. Those at the Fermi level are averaged over about 0.1 eV, so beside a steep edge they take in its tail.", "The rest of the states lies in shells that aren't named, such as most elements' outer s, or in no orbital, as between the atoms. Most metals' empty p shells aren't projected on, so their neighbours' counts and shares take in part of that weight."], "values": {"filled_shells": {"Nb 4d": {"electrons_per_atom": 4.2, "centre_eV": -2.83, "lower_mark_eV": -5.1, "upper_mark_eV": -0.5}, "Ni 3d": {"electrons_per_atom": 8.8, "centre_eV": -2.17, "lower_mark_eV": -3.9, "upper_mark_eV": -0.9}, "Rh 4d": {"electrons_per_atom": 8.3, "centre_eV": -3.33, "lower_mark_eV": -5.0, "upper_mark_eV": -1.2}}, "states_at_the_fermi_level_per_eV_per_atom": 0.81, "mean_states_per_eV_per_atom_in_ranges_from_the_fermi_level": {"−1.5 to 0 eV": 1.07, "−0.3 to 0 eV": 0.77, "0 to 0.3 eV": 0.65, "0 to 1.5 eV": 0.86}, "shares_at_the_fermi_level_percent": {"Nb 4d": 40, "Ni 3d": 33, "Rh 4d": 18, "the rest": 9}, "states_at_the_fermi_level_per_eV_per_atom_of_its_element": {"Nb 4d": 0.87, "Ni 3d": 0.71, "Rh 4d": 0.59}}, "structure": {"cell": {"a": 3.768, "b": 3.786, "c": 7.82}, "sites": [["Nb", "1a", 0, 0, 0], ["Nb", "2s", 0.5, 0, 0.2626], ["Ni", "1c", 0, 0, 0.5], ["Ni", "1f", 0.5, 0.5, 0], ["Ni", "1h", 0.5, 0.5, 0.5], ["Rh", "2r", 0, 0.5, 0.2651]], "relaxed_in": "r²SCAN", "starting_structure": "a calculated one from the Alexandria database"}, "ground_state": {"method": "r²SCAN", "program": "our DFT code", "energy_above_hull_meV_per_atom": 75, "magnetic_order": "none"}, "notes_on_the_results": {"notes": ["Within 1.5 eV of the Fermi level the density of states, per eV and atom and averaged over about 0.1 eV, is highest (1.91) at the lower end of that range. Within 1.5 eV of the Fermi level it is lowest (0.55) at +0.30 eV."]}, "run_times": {"this_property": ["Our DFT code, r²SCAN single point with density of states (8 atoms, 450 k-points, 2,601-point k-mesh for the density of states): 23 s on 16 vCPUs (AMD EPYC)."]}}